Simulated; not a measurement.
{"formula": "Ca5Ir3O12", "space_group": "P-62m", "property": "vacancy", "of": {"defect": "O vacancy", "site": ["O", "3f", 0.8017, 0, 0], "charge": 0}, "method": {"name": "r²SCAN supercell, relaxed in a fixed cell", "program": "dft", "known_error": "In 25 pure metals the vacancy's energy was 0.3 eV from the measured one on average and up to 1.1 eV off, and O's in twelve oxides 0.8 eV and up to 1.9; no alloy or metallic compound was checked, and of magnetic compounds only two oxides, whose O vacancies were 0.3 and 0.9 eV too high."}, "notes": ["It is in a ferrimagnetic supercell of 60 atoms that repeats every 9.4 Å.", "In the compound the chemical potential of O is at most its element's, and wherever it is lower, the vacancy costs less by as much.", "An element's sites are numbered in the order in which the structure lists them.", "The values leave out spin–orbit coupling.", "The remaining notes are on the crystal's structure and ground state.", "Without a U, r²SCAN can turn an insulating oxide or halide with moments into a metal.", "The magnetic orders were compared without spin–orbit coupling, which is strong on Ir, and can change which is lowest.", "r²SCAN can give a metal moments that are too large, or that the real one lacks, and can choose the wrong order."], "caution": "The crystal's structure or ground state is in some doubt; see the notes after the results.", "structure": {"cell": {"a": 9.393, "c": 3.205}, "sites": [["Ca", "2c", "1/3", "2/3", 0], ["Ca", "3f", 0.285, 0, 0], ["Ir", "3g", 0.6683, 0, 0.5], ["O", "3f", 0.538, 0, 0], ["O", "3f", 0.8017, 0, 0], ["O", "6k", 0.2058, 0.4452, 0.5]], "relaxed_in": "r²SCAN", "starting_structure": "a calculated one from the Open Quantum Materials Database"}, "values": {"formation_energy_with_its_atom_put_in_its_element_eV": 3.52, "the_same_with_no_atom_moved_eV": 3.87, "element_as": "O₂ molecules", "change_of_net_moment_muB": 0.2}, "ground_state": {"method": "r²SCAN", "program": "dft", "energy_above_hull_meV_per_atom": 0, "magnetic_order": "ferrimagnetic", "kind_of_order_is_decided_in_this_method": false}, "notes_on_the_results": {"notes": ["Of the sites that DFT relaxed, the cheapest is O2.", "Relaxing moves the nearest atoms: 2 Ir by 0.09 Å inwards on average; 2 Ca by 0.05 Å outwards on average.", "A learned potential (PET-OMat) gave DFT its first guesses, and found no other low minimum by pushing the atoms around this vacancy. Also relaxed: another O2, 0.01 eV higher (its largest move is Ir's 0.11 Å); O1, 0.14 eV higher (its largest move is Ir's 0.09 Å); another O1, 0.15 eV higher (its largest move is Ir's 0.09 Å); O3, 0.55 eV higher; another O3, 0.55 eV higher; a third O3, 0.58 eV higher.", "The remaining notes are on the crystal's structure and ground state.", "The magnetic order is undecided, since the lowest states are too close to rank with confidence.", "Spin–orbit coupling takes the ground state's density of states at the Fermi level from 0.15 to 0.20 per eV per atom."]}, "run_times": {"this_property": ["The learned potential PET-OMat, relaxations of a supercell with a vacancy (59 atoms, 7 defect positions): 51 s on 16 vCPUs (Intel Xeon).", "r²SCAN relaxation in a fixed cell, 6 runs (3×3×3 k-mesh, spin-polarised): from 5.9 min to 20 min (both of those: 59 atoms, 5 steps) on 16 vCPUs, summing to 56 min.", "r²SCAN relaxation in a fixed cell, 2 runs (59 atoms, 3×3×3 k-mesh, spin-polarised, 5 steps): 10 to 21 min each on 32 vCPUs (AMD EPYC).", "r²SCAN relaxation in a fixed cell, with its SCF unconverged, 2 runs (59 atoms, 3×3×3 k-mesh, spin-polarised): 6.8 min each on 16 vCPUs (AMD EPYC).", "r²SCAN single point, 12 runs (spin-polarised): from 92 s (20 atoms, 648 k-points) to 41 min (59 atoms, 6×6×6 k-mesh) on 16 vCPUs (AMD EPYC), summing to 1.8 h.", "r²SCAN single point (20 atoms, 81 k-points, spin-polarised): 40 s on 4 vCPUs (AMD EPYC).", "Together these used 64 vCPU-hours.", "Its runs, timed or not, include those on the perfect crystal, but not any shared ones behind its element's energy."]}}